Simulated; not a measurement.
{"guest": "Ni", "face": "PtSi(011)", "about": "Ni in place of Si, from the face inwards. That bears on whether it gathers at the face of a growing film of PtSi, or is buried in it. The face was cut from the crystal with a = 5.66, b = 3.63, c = 5.97 Å, with Si outermost.", "method": "Plane-wave PAW DFT in VASP 6.6.1, with its usual datasets at 450 eV. rev-vdW-DF2 made the structures, from the proposals of the learned potential PET-MAD. RPBE, BEEF-vdW and r²SCAN+rVV10 are single points on those, with all lengths scaled to each one's own lattice. The face is an ideal one, in a small cell with no other defect, and energies are electronic unless they say otherwise. The slab is Pt32Si32, 11.3 Å thick with its lowest 20 atoms held, in a cell of 0.79 nm² by 24.9 Å. Its k-mesh is 3×3 for structures and 4×4 shifted for energies, which are extrapolated from a Gaussian smearing of 0.2 eV, and have a dipole correction. The slab's runs have no spin, and each state was tested for a magnet from one start in rev-vdW-DF2. As the clean slab relaxed, an atom moved by 0.34 Å from the ideal cut. Against rev-vdW-DF2's, lengths are +0.7% in RPBE, +0.5% in BEEF-vdW, -0.5% in r²SCAN+rVV10. The guest is counted from ferromagnetic solid Ni, and the atom that it replaces from solid Si, which needn't be in equilibrium with this compound.", "search": "One Si atom was replaced in each of 4 of its planes. At each site, PET-MAD relaxed 32 starts up to 1.5 Å off the site, and DFT the lowest one or two that stayed within 2.4 Å of it and left the other atoms on theirs. Any structure in which whole planes of the film had slid was set aside, even if lower, since these values are for the unfaulted film. The guest may be lower between the atoms, on top of the face, or where a neighbour has filled the site, none of which is sought here, and nor is any barrier.", "known_errors": ["Our check against measurements, mostly quoted ones, had only lone atoms in pure metals, with no halogen and only two on a lattice site. It added the interstitials' zero-point energies. For the deepest H's energy against the enthalpy of solution in the bulk, in 14 cases (H), rev-vdW-DF2 was off by a mean 0.11 eV (24% of their mean size), and by 21% in the changes between them, which met our mark. The first figure is 42% in RPBE, 52% in BEEF-vdW and 23% in r²SCAN+rVV10. For the face's state against the deepest, beside the enthalpy of segregation, in 15 cases (C, S, Si and H), rev-vdW-DF2 was off by a mean 0.29 eV (23% of their mean size), and by 56% in the changes between them, which missed our mark. The first figure is 25% in RPBE, 25% in BEEF-vdW and 30% in r²SCAN+rVV10. Those on a lattice site were off by 0.70 eV (50%) and 0.75 eV (79%), against measurements that we had marked beforehand as weak.", "In random samples, the differences between a case's states and tops moved by a mean 0.01 eV (1% of their mean size) and at most 0.10 eV, in 174 cases, with two more k-points each way in rev-vdW-DF2. Lone atoms' formation energies then moved by a mean 0.01 eV (1% of their mean size) and at most 0.14 eV, in 171 cases. The Bader charges' grid wasn't tested.", "Our DFT code, a second code with its own datasets, differed on the energies between states and tops by a mean 0.02 eV (1% of their mean size) and at most 0.14 eV, in 122 cases, and in r²SCAN+rVV10 by a mean 0.02 eV (1% of their mean size) and at most 0.15 eV, in 122 cases. It didn't repeat the formation energies.", "On lattice sites, a larger slab moved those differences in rev-vdW-DF2 by a mean 0.11 eV (13% of their mean size) and at most 0.53 eV, in 18 cases, and the formation energies by a mean 0.09 eV (5% of their mean size) and at most 0.59 eV, in 20 cases.", "Between the atoms, a larger slab moved those differences in rev-vdW-DF2 by a mean 0.08 eV (4% of their mean size) and at most 0.37 eV, in 9 cases, and the formation energies by a mean 0.05 eV (4% of their mean size) and at most 0.20 eV, in 9 cases.", "With three times the starts, on the same potential, 1 of 119 states and 1 of 15 tops were new or over 0.05 eV lower."], "sites": [{"site_under_the_outermost_atoms_Å": 0.0, "the_guest_lies": "beside or over the vacancy, rather than in it", "formation_energy_eV": {"rev-vdW-DF2": 0.65, "RPBE": 0.41, "BEEF-vdW": 0.38, "r²SCAN+rVV10": 0.51, "range": "0.27 eV, 55% of their mean size", "signs": "agree"}, "energy_over_that_at_5.1_Å_eV": {"rev-vdW-DF2": -0.31, "RPBE": -0.5, "BEEF-vdW": -0.43, "r²SCAN+rVV10": -0.5, "range": "0.19 eV, 44% of their mean size", "signs": "agree"}, "in_rev-vdW-DF2": {"move_off_the_site_Å": 1.93, "height_over_the_clean_face's_outermost_atoms_Å": -1.93, "nearest_neighbours_Å": {"Si": [2.19, 2.19, 2.24], "Pt": [2.53, 2.54, 2.59, 2.6, 2.63]}, "bader_charge_e": -0.32, "largest_move_of_a_film_atom_Å": 0.91, "it_and_its_neighbours_Å": "Ni 0.00 0.00 -1.93; Si -1.50 1.08 -3.10; Si 1.24 1.51 -0.95; Si 0.89 -1.72 -3.06; Pt -2.35 -0.49 -1.12; Pt 2.33 -0.65 -1.15; Pt -1.08 2.15 -0.96; Pt -0.03 -2.41 -0.97; Pt 0.82 0.54 -4.37"}}, {"site_under_the_outermost_atoms_Å": 1.9, "the_guest_lies": "in the site", "formation_energy_eV": {"rev-vdW-DF2": 1.09, "RPBE": 0.96, "BEEF-vdW": 0.89, "r²SCAN+rVV10": 1.11, "range": "0.22 eV, 22% of their mean size", "signs": "agree"}, "energy_over_that_at_5.1_Å_eV": {"rev-vdW-DF2": 0.13, "RPBE": 0.05, "BEEF-vdW": 0.09, "r²SCAN+rVV10": 0.1, "range": "0.08 eV, of values near zero", "signs": "agree"}, "in_rev-vdW-DF2": {"move_off_the_site_Å": 0.29, "height_over_the_clean_face's_outermost_atoms_Å": -2.01, "nearest_neighbours_Å": {"Si": [2.26, 2.46], "Pt": [2.55, 2.59, 2.6, 2.62, 2.63]}, "bader_charge_e": -0.03, "largest_move_of_a_film_atom_Å": 0.59, "it_and_its_neighbours_Å": "Ni 0.00 0.00 -2.01; Si -0.98 -1.42 -0.55; Si -2.20 -0.50 -3.00; Pt 0.25 2.39 -1.16; Pt -0.13 -1.10 -4.36; Pt -2.25 0.60 -0.86; Pt 2.38 0.49 -1.02; Pt 1.18 -2.21 -1.22"}}, {"site_under_the_outermost_atoms_Å": 3.1, "the_guest_lies": "beside or over the vacancy, rather than in it", "formation_energy_eV": {"rev-vdW-DF2": 1.15, "RPBE": 0.94, "BEEF-vdW": 0.83, "r²SCAN+rVV10": 1.07, "range": "0.32 eV, 32% of their mean size", "signs": "agree"}, "energy_over_that_at_5.1_Å_eV": {"rev-vdW-DF2": 0.18, "RPBE": 0.03, "BEEF-vdW": 0.02, "r²SCAN+rVV10": 0.06, "range": "0.16 eV, of values near zero", "signs": "too near zero to tell"}, "in_rev-vdW-DF2": {"move_off_the_site_Å": 1.84, "height_over_the_clean_face's_outermost_atoms_Å": -4.9, "nearest_neighbours_Å": {"Si": [2.22, 2.22, 2.24], "Pt": [2.5, 2.56, 2.6, 2.61]}, "bader_charge_e": -0.27, "largest_move_of_a_film_atom_Å": 0.29, "it_and_its_neighbours_Å": "Ni 0.00 0.00 -4.90; Si -1.46 1.07 -6.17; Si -1.37 -1.74 -5.01; Si 1.80 -0.58 -6.10; Pt 0.04 2.34 -4.01; Pt 2.32 0.44 -3.89; Pt -2.37 0.39 -3.91; Pt 0.93 -2.33 -4.20"}}, {"site_under_the_outermost_atoms_Å": 5.1, "the_guest_lies": "in the site", "formation_energy_eV": {"rev-vdW-DF2": 0.96, "RPBE": 0.91, "BEEF-vdW": 0.81, "r²SCAN+rVV10": 1.01, "range": "0.20 eV, 22% of their mean size", "signs": "agree"}, "in_rev-vdW-DF2": {"move_off_the_site_Å": 0.25, "height_over_the_clean_face's_outermost_atoms_Å": -5.06, "nearest_neighbours_Å": {"Si": [2.43, 2.44], "Pt": [2.56, 2.57, 2.58, 2.58, 2.74, 2.8]}, "bader_charge_e": 0.04, "largest_move_of_a_film_atom_Å": 0.36, "it_and_its_neighbours_Å": "Ni 0.00 0.00 -5.06; Si 1.19 1.25 -3.35; Si -0.08 2.23 -6.05; Pt -1.08 1.98 -3.84; Pt -2.32 -0.68 -4.20; Pt 0.90 0.40 -7.44; Pt 2.33 -0.77 -4.25; Pt -0.03 -2.53 -4.00; Pt -1.39 -1.41 -7.03"}}], "doubts": ["Some of these results are doubtful; see the notes after them."], "notes_on_the_results": {"doubts": ["The state at 1.9 Å isn't the lowest that was found. A structure with one of the film's atoms moved by over 1.5 Å lies 0.22 eV lower, in rev-vdW-DF2 on the structures' mesh, and such structures weren't sought for themselves."]}, "run_times": ["rev-vdW-DF2 single points on a crystal at several volumes in VASP, 3 runs (1 to 8 atoms): 356 to 790 s each on 16 vCPUs (AMD EPYC).", "RPBE single points on a crystal at several volumes in VASP, 3 runs (1 to 8 atoms): 23 to 208 s each on 16 vCPUs (AMD EPYC).", "BEEF-vdW single points on a crystal at several volumes in VASP, 3 runs (1 to 8 atoms): 380 to 862 s each on 16 vCPUs (AMD EPYC).", "r²SCAN+rVV10 single points on a crystal at several volumes in VASP, 3 runs (1 to 8 atoms): 106 to 845 s each on 16 vCPUs (AMD EPYC).", "a search with the learned potential PET-MAD, 5 runs (64 atoms): 63 to 80 s each on 16 vCPUs (AMD EPYC).", "rev-vdW-DF2 relaxation of a slab in VASP, with the learned potential PET-MAD choosing the steps, 9 runs (64 atoms): 741 to 2,098 s each on 16 vCPUs (AMD EPYC, Intel Xeon).", "rev-vdW-DF2 single point on a slab in VASP, with Bader's charges by critic2, 5 runs (64 atoms): 338 to 634 s each on 16 vCPUs (AMD EPYC, Intel Xeon).", "RPBE, BEEF-vdW and r²SCAN+rVV10 single points on a slab in VASP, 5 runs (64 atoms): 1,931 to 3,801 s each on 16 vCPUs (AMD EPYC, Intel Xeon).", "rev-vdW-DF2 test for spin in VASP, 5 runs (64 atoms): 1,245 to 9,064 s each on 16 vCPUs (AMD EPYC, Intel Xeon)."]}